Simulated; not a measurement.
{"formula": "MnNiAs", "space_group": "P-62m", "property": "Bader charges", "method": {"name": "r²SCAN, with Bader's analysis of the density", "program": "our DFT code", "known_error": "In our tests on over 100 crystals, our DFT code's and VASP's mean charges of an element differed by 0.01 e in the median, and by about 0.3 e at most, in perchlorates, where our DFT code's match a calculation with all the electrons."}, "notes": ["Sites are numbered by element in the order of the structure's list, and are given only where an element's atoms differ by 0.05 e or more.", "A Bader charge is not an oxidation state: in a salt it's usually smaller, and in an alloy it also counts how the atoms share the space.", "Our own script averages the atoms' charges, and gives any maximum of the density on a bond between two like atoms of a non-metal or metalloid to those atoms.", "Electrons between the atoms, as in an electride, count as an atom's unless the density has a maximum there.", "The remaining notes are on the crystal's structure and ground state.", "A real form can lie above another if it is made at high pressure or temperature. DFT can also misrank two forms, as r²SCAN puts rutile above anatase, and hcp Co above bcc.", "r²SCAN can give a metal moments that are too large, or that the real one lacks, and can choose the wrong order.", "r²SCAN's large moments on Mn made several metals' volumes over 5% too large in our tests."], "caution": "The crystal's structure or ground state is in some doubt; see the notes after the results.", "values": {"mean_charges_e": {"Mn": 0.91, "Ni": -0.05, "As": -0.85}, "charges_of_unlike_sites_e": {"As1": -0.71, "As2": -0.93}, "mean_basin_volumes_Å3": {"Mn": 11.2, "Ni": 11.9, "As": 17.9}}, "structure": {"cell": {"a": 6.155, "c": 3.751}, "sites": [["Mn", "3f", 0.414, 0, 0], ["Ni", "3g", 0.7525, 0, 0.5], ["As", "1a", 0, 0, 0], ["As", "2d", "1/3", "2/3", 0.5]], "relaxed_in": "r²SCAN", "starting_structure": "a calculated one from the Materials Project"}, "ground_state": {"method": "r²SCAN", "program": "our DFT code", "energy_above_hull_meV_per_atom": 18, "magnetic_order": "antiferromagnetic"}, "notes_on_the_results": {"notes": ["The remaining notes are on the crystal's structure and ground state.", "The crystal lies 18 meV per atom above another structure of this formula, one built by analogy with a form of MnNiSb, in space group F-43m.", "A non-collinear magnetic order, of which none was calculated, is likely to be lower.", "In its magnetic order, a distortion shifts atoms by up to 0.01 Å, which is averaged out in the structure that is given."]}, "run_times": {"this_property": ["Our DFT code, r²SCAN single point with Bader charges (18 atoms, 352 k-points, spin-polarised): 3.3 min on 16 vCPUs (Intel Xeon)."]}}